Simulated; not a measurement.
{"material": "amorphous SiO₂/largely crystalline HfO₂ with an oxide layer of 75% Sr and 25% Ga", "family": "dipole layers between amorphous silica and largely crystalline hafnia", "design": {"dopant": "Sr", "codopant": "Ga", "share": 25}, "added_cations_1e14_per_cm2": {"Ga": 1.81, "Sr": 5.44}, "method": "Learned potentials made this structure. NEP89 quenched the two films, and PET-MAD relaxed them, and then, with every mass set to 25 u, melted the middle of the stack at 5000 K, held it at 3200 K for 4.5 ps, cooled it to 1400 K in 9 ps and then to 100 K, and relaxed it. r²SCAN at 500 eV (PAW, Γ point, dipole correction) then relaxed it for up to 12 steps, towards 0.12 eV/Å. Atoms tagged 0 stayed where the potentials put them, and those tagged 2 moved as one body. The undoped stacks' and crystalline oxides' values were calculated beforehand in the DFT code, with the same PAW files. A threshold shift is the vacuum step of a blank, which is the same stack with a layer of HfO₂, less this stack's.", "check_against_measurements": "This method missed its check: for six elements, differences between mean shifts were 0.32 V off, where 0.25 was allowed and predicting no change gives 0.44. That supports a large change's direction, and not its size. The other quantities are unchecked. No measured shift was compared for Ga. Measured with Sr alone, in other stacks: the most negative of five caps of unknown dose (Kirsch et al., Applied Physics Letters, 2008), whose shifts were 0.25 to 0.6 V in size (Sivasubramani et al., VLSI Symposium 2007).", "limits": "There is no silicon channel, gate metal or fixed charge, and the layer was put at the interface by hand. The potentials have no explicit long-range electrostatics. PET-MAD's energies favour large dipoles more than r²SCAN's do, so it probably exaggerates differences between layers. The slab's free faces can set its gap. The melt's height is fixed by an assumed volume for each oxide, which the added thickness mostly repeats.", "note": "This is one small glass. Its step scatters from glass to glass by 0.6 to 1.2 V, depending on the layer, so only the mean of many is a prediction. A state's shares are as the DFT code divides it among the atoms, and another division would give other shares.", "zero_of_the_shifts": "The blank only adds HfO₂ to HfO₂, which should shift nothing, yet its vacuum step lies 0.26 ± 0.05 V from that of the stack with no layer, for an unknown cause. So the zero of these shifts is unsure by about that much, and those from the blank were mostly more negative than the measured ones.", "threshold_shift_of_all_cells_V": {"mean": -0.777, "standard_error": 0.074, "cells": 128, "mean_from_the_stack_with_no_layer": -0.512}, "r2SCAN": {"vacuum_step_hafnia_less_silica_eV": 0.098, "slab_gap_eV": 3.982, "highest_filled_state_shares": {"O": 0.96, "Si": 0.0, "Hf": 0.04, "Sr": 0.01, "Ga": 0.0}, "lowest_empty_state_shares": {"O": 0.71, "Si": 0.21, "Hf": 0.03, "Sr": 0.05, "Ga": 0.01}, "threshold_shift_V": -1.72, "largest_force_left_eV_per_angstrom": 0.079, "dopants": {"Ga": {"effective_coordination_number": 3.97, "oxygen_bond_angstrom": 1.835, "share_of_its_oxygens_on_Si": 0.57, "share_of_its_oxygens_on_Hf": 0.29}, "Sr": {"effective_coordination_number": 5.59, "oxygen_bond_angstrom": 2.526, "share_of_its_oxygens_on_Si": 0.39, "share_of_its_oxygens_on_Hf": 0.64}}, "Si_O_Si_bridges": 42, "oxygens_on_one_Si": 12, "O_O_bonds": 0}, "structure_from_the_learned_potentials": {"cell_angstrom": [10.5, 10.5, 29.0], "elements": "O Si O Si O O O Si Si Si Si O O O O O O O Si O O O O O O O O Si Si O O O Si Si Si Si O O O O O Si O Si Si O O Si O O O Si Si Si O O Si O O O O O O O O O O Si Si O O Si O O O O Hf O Hf O Hf O O O O O O O Hf O O O O Hf O Hf Hf Hf Hf Hf O O O O O O O O Hf Hf O O O O O O O O Hf Hf O O Hf O Hf O O Hf O Hf O Hf O O Hf O Hf O Hf Hf O Hf O O O O O Sr Sr O O Sr Sr O Ga Sr O O Ga O Sr", "tags": "11100011011101111000110011011101001011001111000111100000000100000100000112211211111112122112122122112222121111211122211212222222211211212212112211111111111111111", "positions_angstrom": [[9.364, 3.574, 11.997], [5.364, 9.759, 12.773], [8.456, 7.59, 16.021], [8.991, 2.382, 6.555], [5.299, 9.043, 7.454], [9.316, 6.219, 5.469], [3.764, 3.66, 14.728], [2.377, 3.463, 13.933], [4.609, 7.704, 8.037], [1.94, 5.248, 11.505], [4.975, 2.03, 11.111], [1.501, 0.288, 10.493], [9.418, 9.768, 7.816], [1.132, 1.546, 16.509], [6.908, 5.597, 9.769], [2.905, 6.522, 11.536], [4.355, 5.055, 9.788], [3.86, 3.095, 8.342], [1.38, 1.75, 6.914], [6.755, 5.609, 5.462], [2.413, 4.035, 12.418], [4.923, 7.528, 9.631], [10.026, 8.776, 5.468], [5.055, 3.831, 6.203], [6.061, 2.38, 9.916], [8.486, 1.375, 10.314], [8.08, 2.36, 7.909], [5.469, 6.111, 10.312], [9.465, 5.123, 11.737], [8.328, 6.06, 12.476], [10.437, 7.407, 7.667], [5.255, 0.585, 11.773], [5.292, 5.45, 6.135], [2.692, 6.386, 6.486], [2.71, 0.936, 9.64], [8.342, 5.941, 9.095], [5.707, 6.114, 11.924], [9.455, 5.314, 10.057], [0.071, 2.704, 6.827], [8.96, 0.892, 5.85], [1.891, 4.504, 9.976], [2.935, 7.853, 12.532], [0.455, 5.737, 11.98], [0.601, 9.672, 11.287], [9.948, 10.167, 6.318], [8.339, 5.241, 7.654], [8.464, 3.611, 5.636], [7.355, 1.62, 9.239], [10.274, 10.446, 12.486], [4.294, 8.69, 12.149], [4.78, 9.999, 14.297], [4.161, 2.634, 6.82], [5.199, 0.071, 7.969], [8.218, 5.172, 6.035], [0.951, 0.298, 6.316], [2.693, 2.35, 6.148], [10.4, 7.28, 6.036], [2.547, 5.174, 7.579], [3.906, 0.121, 8.947], [10.237, 8.844, 10.121], [8.208, 7.57, 8.936], [5.4, 6.366, 7.502], [3.919, 6.022, 5.452], [6.625, 0.3, 8.677], [1.715, 1.569, 8.477], [3.408, 2.013, 10.602], [4.995, 1.237, 6.843], [9.597, 8.398, 8.666], [3.162, 4.442, 8.907], [3.12, 7.67, 7.38], [1.366, 6.71, 5.634], [6.769, 5.813, 13.135], [4.713, 0.278, 17.074], [1.879, 9.671, 23.544], [1.88, 6.174, 23.548], [5.217, 3.129, 12.202], [10.003, 4.369, 19.212], [1.877, 2.671, 23.544], [8.489, 7.753, 19.639], [0.754, 9.808, 19.987], [1.275, 0.754, 18.464], [8.264, 3.11, 19.477], [10.343, 9.611, 15.306], [6.562, 4.853, 17.315], [4.961, 7.502, 16.957], [4.284, 4.424, 21.535], [6.883, 1.142, 18.49], [9.534, 4.429, 21.533], [3.03, 7.922, 23.12], [9.895, 8.089, 18.295], [8.34, 5.703, 19.537], [9.537, 7.921, 21.535], [7.534, 10.276, 15.989], [3.026, 0.922, 23.117], [6.805, 0.924, 21.731], [6.711, 6.698, 16.428], [0.444, 9.672, 22.015], [5.695, 6.173, 22.019], [4.97, 7.765, 18.99], [1.281, 8.042, 19.188], [9.53, 0.928, 21.532], [1.559, 4.424, 21.73], [9.57, 9.676, 23.483], [9.568, 2.676, 23.484], [6.255, 1.889, 14.787], [9.572, 6.173, 23.49], [7.017, 7.753, 18.285], [2.73, 7.549, 14.05], [0.558, 3.479, 16.389], [6.762, 4.449, 19.259], [6.809, 4.425, 21.729], [9.624, 0.561, 18.005], [0.336, 2.549, 19.828], [1.288, 4.315, 17.988], [4.28, 0.923, 21.534], [7.131, 6.173, 23.547], [4.321, 9.674, 23.492], [3.001, 1.621, 18.892], [4.944, 0.923, 18.953], [8.276, 0.924, 23.116], [0.458, 6.2, 19.905], [4.321, 6.171, 23.488], [8.28, 7.922, 23.119], [1.564, 7.923, 21.728], [3.026, 4.421, 23.118], [7.128, 2.675, 23.546], [6.811, 7.922, 21.73], [5.691, 2.674, 22.018], [7.13, 9.672, 23.545], [9.067, 9.344, 16.778], [1.764, 9.447, 17.744], [5.692, 9.672, 22.019], [5.431, 2.913, 19.787], [5.203, 9.609, 19.797], [0.441, 2.674, 22.015], [1.251, 4.28, 14.768], [8.278, 4.424, 23.118], [1.555, 0.923, 21.728], [0.418, 0.845, 14.45], [0.443, 6.174, 22.019], [8.086, 9.64, 20.02], [8.526, 1.009, 19.6], [4.286, 7.929, 21.537], [4.318, 2.673, 23.487], [9.391, 4.048, 17.259], [6.574, 6.861, 14.348], [9.566, 2.117, 14.806], [3.109, 4.125, 19.463], [7.889, 1.7, 12.723], [6.948, 9.56, 12.838], [5.561, 6.044, 19.89], [7.787, 2.435, 16.546], [3.245, 8.813, 15.885], [1.972, 1.881, 13.799], [5.34, 3.257, 14.011], [10.445, 2.631, 10.091], [1.615, 8.674, 11.98], [6.8, 4.373, 13.848], [5.802, 0.283, 15.601], [3.053, 7.232, 18.925], [8.727, 8.321, 13.653]]}, "structure_after_r2SCAN": {"cell_angstrom": [10.5, 10.5, 29.0], "elements": "O Si O Si O O O Si Si Si Si O O O O O O O Si O O O O O O O O Si Si O O O Si Si Si Si O O O O O Si O Si Si O O Si O O O Si Si Si O O Si O O O O O O O O O O Si Si O O Si O O O O Hf O Hf O Hf O O O O O O O Hf O O O O Hf O Hf Hf Hf Hf Hf O O O O O O O O Hf Hf O O O O O O O O Hf Hf O O Hf O Hf O O Hf O Hf O Hf O O Hf O Hf O Hf Hf O Hf O O O O O Sr Sr O O Sr Sr O Ga Sr O O Ga O Sr", "tags": "11100011011101111000110011011101001011001111000111100000000100000100000112211211111112122112122122112222121111211122211212222222211211212212112211111111111111111", "positions_angstrom": [[9.285, 3.474, 11.945], [5.418, 9.693, 12.491], [8.688, 7.235, 15.712], [8.991, 2.382, 6.555], [5.299, 9.043, 7.454], [9.316, 6.219, 5.469], [3.832, 3.373, 14.661], [2.503, 3.415, 13.752], [4.609, 7.704, 8.037], [1.94, 5.267, 11.438], [5.076, 2.094, 11.088], [1.577, 0.269, 10.486], [9.418, 9.768, 7.816], [1.427, 1.259, 16.224], [6.909, 5.593, 9.762], [2.715, 6.649, 11.191], [4.356, 5.045, 9.776], [3.86, 3.095, 8.342], [1.38, 1.75, 6.914], [6.755, 5.609, 5.462], [2.712, 4.228, 12.365], [4.945, 7.521, 9.613], [10.026, 8.776, 5.468], [5.055, 3.831, 6.203], [6.098, 2.446, 9.841], [8.516, 1.317, 10.243], [8.08, 2.36, 7.909], [5.469, 6.102, 10.28], [9.422, 5.024, 11.727], [8.258, 5.944, 12.429], [10.437, 7.407, 7.667], [5.339, 0.614, 11.644], [5.292, 5.45, 6.135], [2.692, 6.386, 6.486], [2.757, 0.985, 9.657], [8.342, 5.941, 9.095], [5.625, 6.101, 11.894], [9.445, 5.285, 10.05], [0.071, 2.704, 6.827], [8.96, 0.892, 5.85], [1.874, 4.436, 9.949], [2.955, 7.84, 12.322], [0.435, 5.576, 12.001], [0.629, 9.68, 11.25], [9.948, 10.167, 6.318], [8.339, 5.241, 7.654], [8.464, 3.611, 5.636], [7.361, 1.617, 9.217], [10.23, 10.462, 12.359], [4.224, 8.764, 11.856], [4.941, 9.883, 14.044], [4.161, 2.634, 6.82], [5.199, 0.071, 7.969], [8.218, 5.172, 6.035], [0.951, 0.298, 6.316], [2.693, 2.35, 6.148], [10.4, 7.28, 6.036], [2.547, 5.174, 7.579], [3.906, 0.121, 8.947], [10.304, 8.81, 10.09], [8.208, 7.57, 8.936], [5.4, 6.366, 7.502], [3.919, 6.022, 5.452], [6.625, 0.3, 8.677], [1.715, 1.569, 8.477], [3.485, 2.066, 10.608], [4.995, 1.237, 6.843], [9.597, 8.398, 8.666], [3.162, 4.442, 8.907], [3.12, 7.67, 7.38], [1.366, 6.71, 5.634], [6.686, 5.918, 13.113], [4.986, -0.094, 16.81], [2.165, 9.25, 23.241], [2.166, 5.752, 23.245], [5.486, 3.132, 12.212], [10.273, 3.973, 18.981], [2.163, 2.249, 23.241], [8.83, 7.327, 19.317], [1.026, 9.421, 19.674], [1.564, 0.415, 18.192], [8.527, 2.685, 19.136], [10.551, 9.363, 15.033], [6.807, 4.435, 17.078], [5.216, 7.042, 16.702], [4.57, 4.002, 21.231], [7.167, 0.67, 18.227], [9.82, 4.007, 21.23], [3.316, 7.5, 22.816], [10.188, 7.722, 17.934], [8.596, 5.297, 19.319], [9.823, 7.499, 21.232], [7.799, 9.965, 15.537], [3.312, 0.5, 22.814], [7.091, 0.502, 21.428], [6.951, 6.292, 16.115], [0.73, 9.25, 21.712], [5.981, 5.751, 21.716], [5.259, 7.35, 18.723], [1.568, 7.68, 18.846], [9.816, 0.506, 21.229], [1.845, 4.002, 21.427], [9.856, 9.254, 23.18], [9.854, 2.254, 23.181], [6.47, 1.766, 14.656], [9.858, 5.751, 23.187], [7.302, 7.302, 17.995], [2.991, 7.282, 13.772], [0.766, 3.213, 16.146], [7.04, 4.05, 19.002], [7.095, 4.003, 21.425], [9.893, 0.186, 17.68], [0.557, 2.065, 19.514], [1.54, 3.897, 17.791], [4.566, 0.501, 21.231], [7.417, 5.751, 23.244], [4.607, 9.252, 23.189], [3.288, 1.265, 18.604], [5.221, 0.525, 18.704], [8.562, 0.502, 22.813], [0.687, 5.846, 19.592], [4.607, 5.749, 23.184], [8.566, 7.501, 22.815], [1.85, 7.501, 21.425], [3.312, 3.999, 22.815], [7.414, 2.253, 23.242], [7.097, 7.5, 21.427], [5.977, 2.253, 21.715], [7.416, 9.25, 23.242], [9.293, 8.996, 16.479], [2.086, 9.11, 17.455], [5.978, 9.25, 21.716], [5.73, 2.488, 19.494], [5.477, 9.196, 19.506], [0.727, 2.252, 21.712], [1.389, 4.221, 14.612], [8.564, 4.002, 22.815], [1.841, 0.501, 21.424], [0.663, 0.665, 14.322], [0.729, 5.752, 21.715], [8.396, 9.204, 19.701], [8.833, 0.583, 19.321], [4.572, 7.507, 21.234], [4.604, 2.251, 23.184], [9.635, 3.802, 17.031], [6.617, 7.127, 14.155], [9.815, 1.929, 14.702], [3.51, 3.853, 19.075], [8.055, 1.379, 12.64], [6.985, 9.404, 12.393], [5.792, 5.612, 19.596], [8.052, 2.118, 16.438], [3.592, 8.452, 15.659], [1.983, 1.895, 13.429], [5.491, 3.175, 14.043], [10.407, 2.643, 10.012], [1.576, 8.731, 12.106], [6.591, 4.68, 14.178], [6.052, 0.051, 15.342], [3.332, 6.826, 18.623], [8.753, 8.282, 13.433]]}, "run_times": ["melt and quench of 2 cells with the learned potential PET-MAD, 64 runs (161 atoms): 2,079 to 7,228 s each on 4 vCPUs (AMD EPYC, Intel Xeon).", "r²SCAN relaxation, 128 runs (161 atoms): 100 to 903 s each on 16 vCPUs (AMD EPYC, Intel Xeon).", "HSE06 single point, 4 runs (161 atoms): 386 to 603 s each on 16 vCPUs (AMD EPYC)."]}